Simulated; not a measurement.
{"material": "amorphous SiO₂/largely crystalline HfO₂ with an oxide layer of 75% Ac and 25% Sr", "family": "dipole layers between amorphous silica and largely crystalline hafnia", "design": {"dopant": "Ac", "codopant": "Sr", "share": 25}, "added_cations_1e14_per_cm2": {"Ac": 5.44, "Sr": 1.81}, "method": "Learned potentials made this structure. NEP89 quenched the two films, and PET-MAD relaxed them, and then, with every mass set to 25 u, melted the middle of the stack at 5000 K, held it at 3200 K for 4.5 ps, cooled it to 1400 K in 9 ps and then to 100 K, and relaxed it. r²SCAN at 500 eV (PAW, Γ point, dipole correction) then relaxed it for up to 12 steps, towards 0.12 eV/Å. Atoms tagged 0 stayed where the potentials put them, and those tagged 2 moved as one body. The undoped stacks' and crystalline oxides' values were calculated beforehand in the DFT code, with the same PAW files. A threshold shift is the vacuum step of a blank, which is the same stack with a layer of HfO₂, less this stack's.", "check_against_measurements": "This method missed its check: for six elements, differences between mean shifts were 0.32 V off, where 0.25 was allowed and predicting no change gives 0.44. That supports a large change's direction, and not its size. The other quantities are unchecked. No measured shift was compared for Ac. Measured with Sr alone, in other stacks: the most negative of five caps of unknown dose (Kirsch et al., Applied Physics Letters, 2008), whose shifts were 0.25 to 0.6 V in size (Sivasubramani et al., VLSI Symposium 2007).", "limits": "There is no silicon channel, gate metal or fixed charge, and the layer was put at the interface by hand. The potentials have no explicit long-range electrostatics. PET-MAD's energies favour large dipoles more than r²SCAN's do, so it probably exaggerates differences between layers. The slab's free faces can set its gap. The melt's height is fixed by an assumed volume for each oxide, which the added thickness mostly repeats.", "note": "This is one small glass. Its step scatters from glass to glass by 0.6 to 1.2 V, depending on the layer, so only the mean of many is a prediction. A state's shares are as the DFT code divides it among the atoms, and another division would give other shares.", "zero_of_the_shifts": "The blank only adds HfO₂ to HfO₂, which should shift nothing, yet its vacuum step lies 0.26 ± 0.05 V from that of the stack with no layer, for an unknown cause. So the zero of these shifts is unsure by about that much, and those from the blank were mostly more negative than the measured ones.", "threshold_shift_of_all_cells_V": {"mean": -0.721, "standard_error": 0.079, "cells": 128, "mean_from_the_stack_with_no_layer": -0.456}, "r2SCAN": {"vacuum_step_hafnia_less_silica_eV": 0.484, "slab_gap_eV": 3.532, "highest_filled_state_shares": {"O": 0.95, "Si": 0.0, "Hf": 0.05, "Sr": 0.0, "Ac": 0.0}, "lowest_empty_state_shares": {"O": 0.7, "Si": 0.2, "Hf": 0.01, "Sr": 0.01, "Ac": 0.08}, "threshold_shift_V": -1.867, "largest_force_left_eV_per_angstrom": 0.078, "dopants": {"Ac": {"effective_coordination_number": 5.26, "oxygen_bond_angstrom": 2.496, "share_of_its_oxygens_on_Si": 0.43, "share_of_its_oxygens_on_Hf": 0.68}, "Sr": {"effective_coordination_number": 5.14, "oxygen_bond_angstrom": 2.534, "share_of_its_oxygens_on_Si": 0.2, "share_of_its_oxygens_on_Hf": 0.9}}, "Si_O_Si_bridges": 41, "oxygens_on_one_Si": 14, "O_O_bonds": 0}, "structure_from_the_learned_potentials": {"cell_angstrom": [10.5, 10.5, 30.0], "elements": "O O O O O O O O Si O Si O O O Si O Si O O Si O Si O O Si Si Si O O O Si O O O Si O Si O O O Si O O O O O O O O Si Si Si Si O Si O O O O Si O O Si O Si O Si O O O Si Si Hf O O Hf Hf O O O O Hf O O O O O Hf O Hf O O O O Hf O O Hf O Hf O Hf O O O O O O Hf O O O O Hf Hf Hf O Hf O O Hf O O O Hf O Hf O O O Hf Hf O O Hf O Hf O O O Hf O Hf O O Sr O O Ac O O O O Ac O Ac O Ac O O Ac Ac Sr", "tags": "0010101011011011001010000001111001010101011010001010001011110011101010112121222212122121111211212112121222112222121121221121221221221121111212111111111111111111111", "positions_angstrom": [[5.346, 7.885, 5.653], [6.791, 5.822, 6.054], [7.208, 3.456, 12.605], [0.037, 2.566, 6.869], [1.253, 4.791, 11.988], [3.437, 4.273, 8.288], [7.196, 8.493, 14.565], [1.665, 0.792, 5.901], [2.934, 9.413, 10.842], [5.748, 0.539, 10.093], [1.586, 2.216, 6.663], [4.95, 1.9, 12.369], [2.99, 9.017, 12.418], [2.336, 8.826, 7.4], [7.313, 0.632, 9.7], [1.604, 3.242, 10.011], [7.77, 0.373, 6.502], [4.191, 5.452, 6.03], [6.294, 6.209, 13.681], [1.474, 7.513, 7.876], [7.578, 4.582, 10.371], [8.383, 5.905, 6.323], [7.542, 0.557, 8.098], [5.347, 9.317, 7.85], [9.937, 8.491, 6.113], [5.214, 8.133, 8.964], [2.143, 9.734, 6.039], [10.023, 4.894, 9.749], [3.299, 0.466, 10.738], [3.991, 8.439, 10.004], [8.124, 3.252, 11.326], [5.153, 6.782, 8.049], [8.458, 3.424, 8.189], [3.902, 2.337, 16.447], [2.932, 2.97, 9.103], [1.367, 9.354, 10.379], [5.375, 6.476, 6.452], [7.734, 7.721, 12.101], [8.534, 5.994, 7.949], [2.709, 6.989, 13.966], [9.028, 3.075, 6.691], [8.07, 9.956, 10.519], [9.47, 7.859, 10.218], [8.937, 9.77, 6.203], [0.77, 7.615, 12.158], [9.098, 7.178, 5.577], [3.725, 9.862, 5.598], [1.899, 6.135, 7.096], [7.832, 1.979, 10.404], [8.52, 4.809, 9.059], [7.972, 8.35, 10.64], [2.922, 4.879, 6.857], [5.168, 9.394, 6.221], [10.449, 7.977, 7.568], [9.545, 6.65, 15.698], [0.84, 8.941, 5.334], [6.633, 7.913, 9.792], [9.747, 3.178, 11.594], [7.434, 8.355, 18.39], [0.468, 4.086, 10.817], [6.382, 10.398, 5.788], [2.355, 1.893, 8.05], [1.852, 8.166, 13.302], [4.241, 2.718, 10.042], [4.621, 1.361, 10.922], [8.192, 1.866, 5.994], [2.338, 1.958, 16.386], [2.261, 3.598, 6.066], [1.409, 7.075, 9.457], [8.988, 4.465, 5.839], [0.555, 7.932, 10.572], [7.554, 7.246, 13.638], [3.891, 2.389, 24.24], [5.997, 0.116, 16.126], [2.602, 4.142, 24.61], [0.726, 9.489, 16.522], [1.225, 4.141, 23.141], [0.103, 9.391, 22.844], [7.883, 5.884, 22.65], [7.877, 9.386, 22.649], [7.822, 0.834, 14.342], [3.887, 9.389, 24.241], [6.213, 4.173, 16.145], [5.356, 5.89, 22.843], [5.041, 7.639, 24.662], [9.511, 8.2, 16.278], [2.629, 9.389, 22.658], [8.107, 2.145, 20.41], [9.909, 2.724, 19.639], [2.02, 6.047, 20.392], [6.862, 3.941, 21.003], [7.847, 7.638, 24.602], [6.476, 0.673, 20.998], [8.955, 6.568, 14.183], [1.224, 7.642, 23.142], [4.366, 4.373, 13.89], [2.596, 0.639, 24.612], [0.058, 9.478, 20.461], [9.012, 8.04, 20.383], [3.893, 5.889, 24.238], [1.295, 0.492, 20.92], [6.476, 4.14, 23.136], [1.812, 2.237, 14.854], [10.288, 7.642, 24.666], [5.043, 4.14, 24.663], [2.599, 7.642, 24.614], [5.296, 9.354, 19.402], [0.125, 9.122, 18.49], [9.136, 9.389, 24.233], [2.633, 5.893, 22.657], [0.105, 2.391, 22.844], [5.352, 9.391, 22.846], [9.743, 3.483, 15.1], [9.138, 2.39, 24.234], [7.782, 9.968, 15.744], [9.28, 7.336, 18.459], [5.039, 0.64, 24.665], [2.223, 6.338, 17.436], [7.846, 0.642, 24.598], [10.286, 0.64, 24.662], [5.148, 5.584, 15.407], [1.284, 2.694, 17.443], [7.849, 4.142, 24.611], [5.989, 5.75, 19.058], [6.469, 0.641, 23.133], [7.88, 2.398, 22.65], [7.281, 9.345, 20.303], [0.108, 5.892, 22.849], [10.29, 4.138, 24.664], [3.286, 2.03, 19.545], [1.222, 0.641, 23.14], [9.137, 5.888, 24.236], [9.68, 0.328, 16.144], [1.287, 4.282, 21.033], [6.472, 7.641, 23.132], [2.252, 8.178, 16.798], [5.359, 7.531, 18.534], [3.335, 5.224, 16.216], [1.268, 7.824, 21.031], [2.631, 2.387, 22.658], [7.365, 5.782, 20.539], [5.353, 2.391, 22.845], [1.538, 2.929, 19.511], [8.815, 5.534, 19.313], [0.56, 6.089, 15.927], [4.976, 3.505, 18.439], [1.171, 9.176, 14.395], [8.62, 5.995, 16.837], [10.064, 1.604, 14.017], [7.328, 2.477, 18.655], [6.452, 7.6, 21.016], [3.419, 7.026, 19.098], [0.693, 6.432, 18.791], [5.261, 4.707, 11.881], [8.891, 0.19, 20.29], [9.073, 3.62, 17.417], [2.197, 0.34, 16.639], [1.741, 4.678, 14.291], [2.543, 4.644, 18.894], [5.136, 7.316, 16.566], [5.747, 2.174, 14.761], [3.846, 0.161, 20.728], [3.995, 9.243, 15.523]]}, "structure_after_r2SCAN": {"cell_angstrom": [10.5, 10.5, 30.0], "elements": "O O O O O O O O Si O Si O O O Si O Si O O Si O Si O O Si Si Si O O O Si O O O Si O Si O O O Si O O O O O O O O Si Si Si Si O Si O O O O Si O O Si O Si O Si O O O Si Si Hf O O Hf Hf O O O O Hf O O O O O Hf O Hf O O O O Hf O O Hf O Hf O Hf O O O O O O Hf O O O O Hf Hf Hf O Hf O O Hf O O O Hf O Hf O O O Hf Hf O O Hf O Hf O O O Hf O Hf O O Sr O O Ac O O O O Ac O Ac O Ac O O Ac Ac Sr", "tags": "0010101011011011001010000001111001010101011010001010001011110011101010112121222212122121111211212112121222112222121121221121221221221121111212111111111111111111111", "positions_angstrom": [[5.346, 7.885, 5.653], [6.791, 5.822, 6.054], [7.216, 3.411, 12.591], [0.037, 2.566, 6.869], [1.287, 4.887, 11.868], [3.437, 4.273, 8.288], [7.061, 8.364, 14.574], [1.665, 0.792, 5.901], [2.91, 9.374, 10.828], [5.769, 0.486, 10.066], [1.586, 2.216, 6.663], [4.931, 1.908, 12.272], [2.973, 8.98, 12.389], [2.336, 8.826, 7.4], [7.336, 0.628, 9.707], [1.605, 3.21, 10.001], [7.77, 0.373, 6.502], [4.191, 5.452, 6.03], [6.185, 6.134, 13.578], [1.474, 7.513, 7.876], [7.588, 4.584, 10.364], [8.383, 5.905, 6.323], [7.542, 0.557, 8.098], [5.347, 9.317, 7.85], [9.937, 8.491, 6.113], [5.214, 8.133, 8.964], [2.143, 9.734, 6.039], [10.045, 4.893, 9.678], [3.301, 0.417, 10.669], [3.974, 8.403, 9.976], [8.14, 3.253, 11.328], [5.153, 6.782, 8.049], [8.458, 3.424, 8.189], [3.864, 2.129, 16.353], [2.932, 2.97, 9.103], [1.343, 9.335, 10.351], [5.375, 6.476, 6.452], [7.641, 7.754, 12.081], [8.534, 5.994, 7.949], [2.717, 6.915, 13.938], [9.028, 3.075, 6.691], [8.118, 9.952, 10.497], [9.456, 7.822, 10.225], [8.937, 9.77, 6.203], [0.764, 7.593, 12.141], [9.098, 7.178, 5.577], [3.725, 9.862, 5.598], [1.899, 6.135, 7.096], [7.839, 1.989, 10.376], [8.52, 4.809, 9.059], [7.967, 8.348, 10.638], [2.922, 4.879, 6.857], [5.168, 9.394, 6.221], [10.449, 7.977, 7.568], [9.481, 6.545, 15.549], [0.84, 8.941, 5.334], [6.649, 7.945, 9.737], [9.77, 3.189, 11.533], [7.335, 8.203, 18.226], [0.474, 4.112, 10.776], [6.382, 10.398, 5.788], [2.355, 1.893, 8.05], [1.863, 8.09, 13.296], [4.267, 2.658, 9.948], [4.622, 1.313, 10.853], [8.192, 1.866, 5.994], [2.287, 1.81, 16.274], [2.261, 3.598, 6.066], [1.407, 7.065, 9.442], [8.988, 4.465, 5.839], [0.543, 7.902, 10.576], [7.438, 7.174, 13.588], [3.727, 2.227, 24.069], [6.022, 0.032, 16.146], [2.438, 3.98, 24.439], [0.658, 9.366, 16.466], [1.062, 3.979, 22.97], [-0.06, 9.229, 22.673], [7.72, 5.722, 22.479], [7.714, 9.224, 22.478], [7.794, 0.63, 14.224], [3.724, 9.227, 24.07], [6.127, 4.083, 16.03], [5.193, 5.728, 22.672], [4.878, 7.477, 24.49], [9.446, 8.089, 16.133], [2.466, 9.227, 22.487], [7.984, 1.992, 20.226], [9.788, 2.565, 19.445], [1.886, 5.892, 20.251], [6.738, 3.775, 20.835], [7.684, 7.476, 24.431], [6.336, 0.522, 20.836], [8.863, 6.485, 14.042], [1.061, 7.48, 22.971], [4.292, 4.241, 13.823], [2.433, 0.477, 24.441], [-0.105, 9.319, 20.337], [8.864, 7.866, 20.244], [3.73, 5.727, 24.067], [1.119, 0.342, 20.763], [6.313, 3.979, 22.964], [1.832, 2.002, 14.708], [10.124, 7.48, 24.494], [4.88, 3.978, 24.492], [2.436, 7.48, 24.443], [5.188, 9.229, 19.214], [0.015, 8.951, 18.382], [8.972, 9.227, 24.062], [2.47, 5.731, 22.486], [-0.058, 2.229, 22.673], [5.188, 9.229, 22.674], [9.818, 3.308, 14.87], [8.974, 2.228, 24.063], [7.759, 9.843, 15.701], [9.17, 7.172, 18.317], [4.876, 0.478, 24.494], [2.14, 6.213, 17.318], [7.683, 0.48, 24.427], [10.123, 0.478, 24.491], [5.023, 5.476, 15.315], [1.236, 2.634, 17.26], [7.686, 3.98, 24.44], [5.871, 5.559, 18.92], [6.306, 0.479, 22.962], [7.716, 2.236, 22.479], [7.136, 9.201, 20.126], [-0.055, 5.73, 22.678], [10.127, 3.977, 24.493], [3.144, 1.909, 19.389], [1.059, 0.479, 22.969], [8.974, 5.726, 24.065], [9.643, 0.234, 16.077], [1.13, 4.128, 20.873], [6.308, 7.479, 22.961], [2.184, 8.073, 16.739], [5.24, 7.356, 18.468], [3.232, 5.042, 16.13], [1.095, 7.652, 20.878], [2.468, 2.225, 22.487], [7.25, 5.615, 20.371], [5.19, 2.229, 22.674], [1.412, 2.807, 19.342], [8.692, 5.37, 19.146], [0.497, 5.999, 15.775], [4.885, 3.334, 18.312], [1.136, 9.118, 14.338], [8.552, 5.863, 16.665], [10.085, 1.321, 13.882], [7.217, 2.308, 18.485], [6.286, 7.435, 20.823], [3.304, 6.894, 19.008], [0.582, 6.267, 18.623], [5.202, 4.597, 11.836], [8.745, 0.027, 20.098], [8.988, 3.461, 17.195], [2.112, 0.22, 16.64], [1.639, 4.485, 14.22], [2.453, 4.522, 18.776], [4.984, 7.166, 16.509], [5.729, 2.059, 14.69], [3.687, 0.01, 20.547], [3.986, 9.225, 15.634]]}, "run_times": ["melt and quench of 2 cells with the learned potential PET-MAD, 64 runs (163 atoms): 2,123 to 6,211 s each on 4 vCPUs (AMD EPYC, Intel Xeon).", "r²SCAN relaxation, 128 runs (163 atoms): 343 to 2,501 s each on 16 vCPUs (AMD EPYC, Intel Xeon).", "HSE06 single point, 4 runs (163 atoms): 776 to 2,224 s each on 16 vCPUs (AMD EPYC, Intel Xeon)."]}